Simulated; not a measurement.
{"formula": "Bi", "space_group": "Cmce", "property": "Raman spectrum", "method": {"name": "harmonic modes at Γ, from force constants by displacements in r²SCAN+rVV10", "program": "The DFT code, with our own scripts for the modes and their symmetries", "known_error": "In our tests on 8 metals, half of 23 measured Raman lines were met within 2.1%, but three were 13 to 15% off."}, "notes": ["Only a few kinds of bond are examined in naming a mode's motion, so it may also stretch others.", "The lines' areas aren't calculated.", "The k-points can move a metal's low modes far: in our tests a denser mesh raised one by half in one metal, and made a large imaginary one real in another.", "Wavevectors q are in the reciprocal axes of the conventional cell.", "The vibrations are calculated without spin–orbit coupling, which can shift them with such heavy atoms."], "caution": "Some of these results are doubtful; see the notes after them.", "values": {"lines_allowed_by_symmetry": 12, "strongest_line_cm-1": null, "strongest_line_percent_of_area": null, "strongest_line_efficiency_1e-9_per_cm_per_sr": null, "total_efficiency_1e-9_per_cm_per_sr": null, "lines": [{"frequency_cm-1": 21, "symmetry": "B1g"}, {"frequency_cm-1": 21, "symmetry": "Ag"}, {"frequency_cm-1": 26, "symmetry": "B2g"}, {"frequency_cm-1": 44, "symmetry": "B1g"}, {"frequency_cm-1": 44, "symmetry": "B2g"}, {"frequency_cm-1": 47, "symmetry": "B3g"}, {"frequency_cm-1": 58, "symmetry": "B2g", "kinetic_energy_and_motion": "stretches Bi–Bi"}, {"frequency_cm-1": 59, "symmetry": "Ag"}, {"frequency_cm-1": 61, "symmetry": "B1g", "kinetic_energy_and_motion": "stretches Bi–Bi"}, {"frequency_cm-1": 76, "symmetry": "Ag"}, {"frequency_cm-1": 83, "symmetry": "B3g", "kinetic_energy_and_motion": "stretches Bi–Bi"}, {"frequency_cm-1": 87, "symmetry": "B3g", "kinetic_energy_and_motion": "stretches Bi–Bi"}], "optical_modes_by_where_symmetry_allows_them": {"Raman": "3Ag + 3B1g + 3B2g + 3B3g", "infrared": "3B1u + 3B2u + B3u", "neither Raman nor infrared": "2Au"}}, "structure": {"cell": {"a": 11.598, "b": 6.644, "c": 6.58}, "sites": [["Bi", "8d", 0.1999, 0, 0], ["Bi", "8f", 0, 0.1873, 0.3422]], "relaxed_in": "r²SCAN+rVV10", "starting_structure": "a calculated one from the Materials Project"}, "ground_state": {"method": "r²SCAN+rVV10", "program": "dft", "energy_above_hull_meV_per_atom": 123, "magnetic_order": "none"}, "notes_on_the_results": {"notes": ["In r²SCAN+rVV10 the crystal has no gap, so any laser would be in resonance.", "The lowest frequency is too near zero to tell whether the crystal would distort, since for such a vibration a real one under 20 cm⁻¹ can't be told from an imaginary one.", "Its harmonic spectrum, by frozen waves, has a mode of 28i cm⁻¹ at the zone-boundary point q = (1, 0, 0), so the crystal may distort at 0 K, and all of this is for the undistorted structure.", "The remaining notes are on the crystal's structure and ground state.", "Started from a learned potential's guess instead, DFT relaxes the crystal into another form, with space group Fmmm and 33.08 Å³ per atom, which is 44 meV per atom lower.", "The crystal lies 123 meV per atom above another structure of this formula, a measured one (COD 9009658) in space group R-3m."]}, "run_times": {"this_property": ["r²SCAN+rVV10 finite-difference Γ-point phonons with their ground state (8 atoms, 360 k-points): 3.6 min on 16 vCPUs (AMD EPYC)."]}}